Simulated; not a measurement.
{"material": "amorphous SiO₂/largely crystalline HfO₂ with an oxide layer of 75% Po and 25% Ta", "family": "dipole layers between amorphous silica and largely crystalline hafnia", "design": {"dopant": "Po", "codopant": "Ta", "share": 25}, "added_cations_1e14_per_cm2": {"Po": 5.44, "Ta": 1.81}, "method": "Learned potentials made this structure. NEP89 quenched the two films, and PET-MAD relaxed them, and then, with every mass set to 25 u, melted the middle of the stack at 5000 K, held it at 3200 K for 4.5 ps, cooled it to 1400 K in 9 ps and then to 100 K, and relaxed it. r²SCAN at 500 eV (PAW, Γ point, dipole correction) then relaxed it for up to 12 steps, towards 0.12 eV/Å. Atoms tagged 0 stayed where the potentials put them, and those tagged 2 moved as one body. The undoped stacks' and crystalline oxides' values were calculated beforehand in the DFT code, with the same PAW files. A threshold shift is the vacuum step of a blank, which is the same stack with a layer of HfO₂, less this stack's.", "check_against_measurements": "This method missed its check: for six elements, differences between mean shifts were 0.32 V off, where 0.25 was allowed and predicting no change gives 0.44. That supports a large change's direction, and not its size. The other quantities are unchecked. No measured shift was compared for Po.", "limits": "There is no silicon channel, gate metal or fixed charge, and the layer was put at the interface by hand. The potentials have no explicit long-range electrostatics. PET-MAD's energies favour large dipoles more than r²SCAN's do, so it probably exaggerates differences between layers. The slab's free faces can set its gap. The melt's height is fixed by an assumed volume for each oxide, which the added thickness mostly repeats.", "note": "This is one small glass. Its step scatters from glass to glass by 0.6 to 1.2 V, depending on the layer, so only the mean of many is a prediction. A state's shares are as the DFT code divides it among the atoms, and another division would give other shares.", "zero_of_the_shifts": "The blank only adds HfO₂ to HfO₂, which should shift nothing, yet its vacuum step lies 0.26 ± 0.05 V from that of the stack with no layer, for an unknown cause. So the zero of these shifts is unsure by about that much, and those from the blank were mostly more negative than the measured ones.", "threshold_shift_of_all_cells_V": {"mean": -0.857, "standard_error": 0.063, "cells": 126, "mean_from_the_stack_with_no_layer": -0.587}, "r2SCAN": {"vacuum_step_hafnia_less_silica_eV": -0.425, "slab_gap_eV": 2.696, "highest_filled_state_shares": {"O": 0.96, "Si": 0.0, "Hf": 0.04, "Po": 0.0, "Ta": 0.0}, "lowest_empty_state_shares": {"O": 0.49, "Si": 0.03, "Hf": 0.02, "Po": 0.45, "Ta": 0.01}, "threshold_shift_V": -1.192, "largest_force_left_eV_per_angstrom": 0.06, "dopants": {"Po": {"effective_coordination_number": 3.82, "oxygen_bond_angstrom": 2.102, "share_of_its_oxygens_on_Si": 0.43, "share_of_its_oxygens_on_Hf": 0.48}, "Ta": {"effective_coordination_number": 5.1, "oxygen_bond_angstrom": 1.949, "share_of_its_oxygens_on_Si": 0.1, "share_of_its_oxygens_on_Hf": 0.8}}, "Si_O_Si_bridges": 42, "oxygens_on_one_Si": 12, "O_O_bonds": 0}, "structure_from_the_learned_potentials": {"cell_angstrom": [10.5, 10.5, 30.0], "elements": "O O O O Si O Si O O O O O Si O O Si Si Si O Si Si O O O Si O Si O O Si O O O Si O O O O O Si Si O O Si O O O O O Si Si O O O O O O Si Si O Si O O O Si Si O O Si O O Si O O Hf Hf O O O O O O O O O Hf Hf O Hf O Hf Hf Hf Hf O O Hf O Hf O O O O O O O O Hf Hf O Hf Hf Hf O O O Hf O O O O O O Hf O Hf O O O O O O Hf Hf O O O Hf O O O O Hf Hf O O O O Po O O O Po Ta O O O O Ta O O O O Po O Po Po O Po", "tags": "1011000011011110101110010000111011011111000100010111010000001110010100101121121211222112121112222122121112122222112222212112111112122121111222121111111111111111111111111", "positions_angstrom": [[2.706, 5.928, 10.491], [8.443, 6.073, 7.954], [4.596, 3.909, 14.732], [4.554, 7.927, 13.154], [9.724, 2.888, 8.436], [2.887, 0.908, 8.14], [4.263, 3.494, 7.108], [10.034, 6.24, 5.945], [0.534, 8.998, 10.395], [2.265, 9.056, 12.484], [4.219, 4.968, 6.441], [9.264, 6.402, 10.528], [3.314, 1.875, 9.42], [5.021, 7.405, 10.608], [7.527, 4.719, 14.854], [7.697, 0.242, 5.966], [2.014, 9.412, 10.93], [8.454, 5.959, 6.321], [6.804, 1.84, 11.129], [5.432, 8.389, 11.854], [8.076, 8.555, 13.274], [3.634, 6.554, 8.303], [2.22, 6.694, 6.139], [5.371, 1.923, 16.321], [1.938, 1.7, 7.054], [7.77, 4.581, 5.731], [6.352, 8.117, 6.225], [4.83, 7.526, 6.081], [7.6, 4.358, 10.103], [5.884, 0.562, 10.729], [8.207, 3.399, 12.567], [3.028, 2.708, 6.352], [8.899, 8.802, 9.073], [8.768, 5.338, 9.411], [8.655, 2.882, 7.248], [9.644, 1.968, 9.818], [9.481, 8.174, 12.575], [5.247, 10.028, 11.838], [2.373, 2.812, 10.45], [7.066, 3.447, 11.392], [7.491, 9.409, 8.609], [9.236, 10.458, 5.522], [0.541, 7.594, 8.039], [1.822, 5.307, 11.679], [6.641, 9.567, 5.493], [3.904, 3.24, 8.7], [10.012, 4.357, 9.07], [6.712, 10.005, 9.86], [6.643, 8.289, 7.808], [3.606, 7.094, 9.82], [8.734, 4.33, 13.8], [8.29, 10.103, 13.781], [7.672, 0.173, 7.6], [0.928, 6.569, 12.221], [0.144, 10.117, 7.807], [0.609, 8.67, 5.638], [5.844, 3.1, 6.937], [0.024, 8.908, 8.887], [0.727, 7.261, 6.439], [7.322, 1.73, 5.413], [9.816, 6.699, 12.02], [2.906, 4.894, 12.835], [2.96, 8.582, 9.914], [1.306, 0.767, 5.882], [0.179, 10.134, 6.176], [3.205, 8.669, 13.758], [0.671, 2.4, 7.855], [9.119, 5.752, 13.123], [3.73, 6.478, 6.705], [7.495, 7.1, 5.679], [4.604, 1.194, 10.052], [7.357, 3.101, 6.32], [10.002, 1.85, 20.973], [0.635, 4.211, 11.537], [7.453, 7.067, 24.158], [0.841, 1.652, 19.725], [2.943, 1.678, 16.441], [8.601, 1.818, 24.586], [2.52, 2.458, 20.286], [8.927, 3.569, 22.773], [5.402, 10.275, 18.445], [10.385, 7.898, 15.68], [3.351, 5.314, 24.584], [0.953, 3.565, 22.581], [0.914, 8.817, 24.539], [4.268, 10.494, 16.35], [0.7, 9.015, 17.169], [8.602, 8.816, 24.587], [4.16, 3.496, 20.159], [6.202, 3.57, 22.574], [6.521, 8.677, 17.618], [0.905, 7.296, 20.318], [1.136, 4.704, 18.212], [7.454, 3.568, 24.16], [3.357, 8.821, 24.583], [6.161, 8.819, 24.528], [4.793, 8.82, 23.053], [6.568, 10.145, 16.106], [10.045, 8.818, 23.064], [3.356, 1.818, 24.582], [5.163, 8.777, 20.982], [3.672, 3.568, 22.766], [8.526, 9.451, 17.473], [6.996, 8.165, 12.13], [7.16, 6.75, 16.864], [3.677, 7.068, 22.773], [8.313, 1.702, 15.994], [4.792, 1.82, 23.053], [7.456, 0.066, 24.16], [0.912, 1.819, 24.541], [10.044, 1.819, 23.065], [2.206, 3.566, 24.163], [5.973, 0.004, 20.437], [10.256, 7.884, 18.666], [8.926, 7.071, 22.768], [6.156, 5.318, 24.53], [2.206, 7.068, 24.164], [6.203, 7.066, 22.572], [0.955, 7.07, 22.58], [4.845, 5.32, 20.877], [3.676, 0.07, 22.766], [0.456, 5.442, 19.958], [5.193, 3.143, 18.463], [2.211, 0.067, 24.165], [2.688, 9.294, 17.211], [6.137, 6.878, 20.46], [10.407, 10.438, 15.939], [2.091, 0.498, 10.699], [5.073, 1.744, 20.842], [0.909, 5.322, 24.532], [7.555, 3.891, 17.508], [8.599, 5.32, 24.583], [4.79, 5.317, 23.055], [4.006, 3.603, 16.731], [6.16, 1.82, 24.527], [10.029, 8.797, 20.956], [10.082, 5.35, 17.031], [3.616, 7.305, 17.604], [5.701, 4.116, 11.976], [8.929, 0.068, 22.774], [0.955, 0.067, 22.584], [6.204, 0.067, 22.574], [8.335, 5.563, 17.956], [10.04, 5.321, 23.059], [3.647, 10.016, 14.553], [1.768, 6.564, 17.077], [2.522, 7.583, 14.74], [0.224, 10.416, 18.755], [6.134, 6.252, 15.072], [7.912, 0.424, 19.94], [1.971, 2.289, 13.648], [7.702, 5.84, 19.79], [0.906, 6.26, 15.214], [8.478, 10.418, 15.664], [3.12, 4.441, 18.526], [4.561, 5.633, 16.61], [10.046, 3.732, 14.497], [4.894, 8.357, 16.4], [9.085, 9.521, 19.47], [7.61, 7.796, 14.626], [7.423, 8.462, 19.568], [1.969, 4.077, 16.14], [5.275, 7.322, 18.725], [4.022, 3.207, 12.976], [2.55, 7.534, 19.396], [1.038, 2.336, 15.45], [0.654, 2.118, 11.339], [0.426, 2.88, 18.244], [6.878, 2.03, 17.688]]}, "structure_after_r2SCAN": {"cell_angstrom": [10.5, 10.5, 30.0], "elements": "O O O O Si O Si O O O O O Si O O Si Si Si O Si Si O O O Si O Si O O Si O O O Si O O O O O Si Si O O Si O O O O O Si Si O O O O O O Si Si O Si O O O Si Si O O Si O O Si O O Hf Hf O O O O O O O O O Hf Hf O Hf O Hf Hf Hf Hf O O Hf O Hf O O O O O O O O Hf Hf O Hf Hf Hf O O O Hf O O O O O O Hf O Hf O O O O O O Hf Hf O O O Hf O O O O Hf Hf O O O O Po O O O Po Ta O O O O Ta O O O O Po O Po Po O Po", "tags": "1011000011011110101110010000111011011111000100010111010000001110010100101121121211222112121112222122121112122222112222212112111112122121111222121111111111111111111111111", "positions_angstrom": [[2.586, 5.995, 10.465], [8.443, 6.073, 7.954], [4.523, 3.77, 14.621], [4.582, 7.851, 13.163], [9.724, 2.888, 8.436], [2.887, 0.908, 8.14], [4.263, 3.494, 7.108], [10.034, 6.24, 5.945], [0.512, 8.933, 10.403], [2.278, 8.884, 12.45], [4.219, 4.968, 6.441], [9.223, 6.364, 10.541], [3.299, 1.894, 9.402], [4.949, 7.382, 10.602], [7.434, 4.623, 14.794], [7.697, 0.242, 5.966], [1.98, 9.369, 10.947], [8.454, 5.959, 6.321], [6.775, 1.796, 11.099], [5.404, 8.344, 11.84], [8.021, 8.524, 13.217], [3.634, 6.554, 8.303], [2.22, 6.694, 6.139], [5.338, 1.836, 16.208], [1.938, 1.7, 7.054], [7.77, 4.581, 5.731], [6.352, 8.117, 6.225], [4.83, 7.526, 6.081], [7.571, 4.322, 10.059], [5.836, 0.528, 10.729], [8.164, 3.367, 12.506], [3.028, 2.708, 6.352], [8.894, 8.815, 9.089], [8.746, 5.316, 9.401], [8.655, 2.882, 7.248], [9.62, 1.952, 9.793], [9.439, 8.133, 12.559], [5.226, 9.982, 11.838], [2.296, 2.764, 10.396], [7.017, 3.41, 11.344], [7.491, 9.409, 8.609], [9.236, 10.458, 5.522], [0.541, 7.594, 8.039], [1.762, 5.288, 11.649], [6.641, 9.567, 5.493], [3.904, 3.24, 8.7], [10.012, 4.357, 9.07], [6.634, 9.993, 9.817], [6.643, 8.289, 7.808], [3.542, 7.119, 9.8], [8.669, 4.256, 13.776], [8.224, 10.084, 13.675], [7.672, 0.173, 7.6], [0.865, 6.504, 12.283], [0.144, 10.117, 7.807], [0.609, 8.67, 5.638], [5.844, 3.1, 6.937], [0.024, 8.908, 8.887], [0.727, 7.261, 6.439], [7.322, 1.73, 5.413], [9.759, 6.647, 12.039], [2.884, 4.826, 12.744], [2.936, 8.628, 9.861], [1.306, 0.767, 5.882], [0.179, 10.134, 6.176], [3.198, 8.548, 13.749], [0.671, 2.4, 7.855], [9.058, 5.712, 13.15], [3.73, 6.478, 6.705], [7.495, 7.1, 5.679], [4.517, 1.203, 10.152], [7.357, 3.101, 6.32], [9.997, 1.641, 20.802], [0.594, 4.179, 11.499], [7.456, 6.898, 24.019], [0.838, 1.49, 19.559], [2.878, 1.573, 16.37], [8.604, 1.649, 24.447], [2.506, 2.303, 20.116], [8.93, 3.4, 22.634], [5.343, 10.183, 18.31], [10.334, 7.756, 15.555], [3.354, 5.145, 24.444], [0.956, 3.396, 22.441], [0.917, 8.648, 24.399], [4.229, 10.414, 16.299], [0.635, 8.873, 17.039], [8.606, 8.647, 24.447], [4.145, 3.337, 20.074], [6.205, 3.401, 22.434], [6.498, 8.587, 17.521], [0.833, 7.15, 20.194], [1.129, 4.569, 18.084], [7.457, 3.399, 24.02], [3.36, 8.652, 24.443], [6.164, 8.65, 24.388], [4.796, 8.651, 22.914], [6.543, 10.077, 16.024], [10.048, 8.649, 22.925], [3.359, 1.649, 24.443], [5.12, 8.62, 20.838], [3.676, 3.399, 22.626], [8.512, 9.362, 17.353], [6.976, 8.106, 12.049], [7.172, 6.655, 16.795], [3.68, 6.899, 22.634], [8.291, 1.633, 15.888], [4.796, 1.651, 22.913], [7.459, -0.103, 24.02], [0.915, 1.65, 24.402], [10.047, 1.65, 22.926], [2.209, 3.397, 24.024], [5.95, -0.154, 20.322], [10.16, 7.751, 18.528], [8.929, 6.902, 22.629], [6.159, 5.15, 24.391], [2.209, 6.899, 24.024], [6.206, 6.897, 22.432], [0.958, 6.902, 22.44], [4.829, 5.181, 20.732], [3.679, -0.098, 22.627], [0.342, 5.313, 19.77], [5.178, 3.027, 18.36], [2.214, -0.102, 24.025], [2.638, 9.177, 17.107], [6.073, 6.75, 20.344], [10.395, 10.346, 15.809], [1.985, 0.458, 10.834], [5.052, 1.586, 20.698], [0.912, 5.153, 24.392], [7.556, 3.815, 17.47], [8.602, 5.152, 24.443], [4.793, 5.148, 22.916], [3.98, 3.501, 16.635], [6.163, 1.652, 24.387], [9.999, 8.675, 20.811], [10.076, 5.202, 16.874], [3.575, 7.209, 17.482], [5.636, 4.047, 11.917], [8.932, -0.101, 22.634], [0.958, -0.102, 22.444], [6.207, -0.102, 22.434], [8.37, 5.486, 17.888], [10.043, 5.152, 22.919], [3.593, 9.928, 14.502], [1.734, 6.425, 16.98], [2.52, 7.448, 14.713], [0.201, 10.276, 18.598], [6.116, 6.203, 15.042], [7.851, 0.372, 19.731], [1.912, 2.207, 13.578], [7.684, 5.794, 19.681], [0.865, 6.124, 15.141], [8.437, 10.354, 15.567], [3.105, 4.325, 18.416], [4.556, 5.534, 16.483], [9.996, 3.631, 14.423], [4.888, 8.251, 16.277], [9.052, 9.451, 19.366], [7.529, 7.799, 14.572], [7.366, 8.42, 19.471], [1.943, 3.968, 16.029], [5.232, 7.232, 18.59], [3.955, 3.128, 12.876], [2.466, 7.396, 19.27], [0.994, 2.223, 15.395], [0.591, 2.102, 11.322], [0.432, 2.726, 18.066], [6.841, 1.957, 17.581]]}, "run_times": ["melt and quench of 2 cells with the learned potential PET-MAD, 64 runs (169 atoms): 2,143 to 4,948 s each on 4 vCPUs (AMD EPYC, Intel Xeon).", "r²SCAN relaxation, 128 runs (169 atoms): 543 to 2,041 s each on 16 vCPUs (AMD EPYC, Intel Xeon).", "HSE06 single point, 4 runs (169 atoms): 779 to 1,603 s each on 16 vCPUs (AMD EPYC)."]}